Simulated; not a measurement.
{"formula": "Ba3Mg4Pd4", "space_group": "Immm", "property": "Bader charges", "method": {"name": "r²SCAN, with Bader's analysis of the density", "program": "our DFT code", "known_error": "In our tests on over 100 crystals, our DFT code's and VASP's mean charges of an element differed by 0.01 e in the median, and by about 0.3 e at most, in perchlorates, where our DFT code's match a calculation with all the electrons."}, "notes": ["Sites are numbered by element in the order of the structure's list, and are given only where an element's atoms differ by 0.05 e or more.", "A Bader charge is not an oxidation state: in a salt it's usually smaller, and in an alloy it also counts how the atoms share the space.", "Our own script averages the atoms' charges, and gives any maximum of the density on a bond between two like atoms of a non-metal or metalloid to those atoms.", "Electrons between the atoms, as in an electride, count as an atom's unless the density has a maximum there."], "structure": {"cell": {"a": 4.476, "b": 8.202, "c": 15.194}, "sites": [["Ba", "2a", 0, 0, 0], ["Ba", "4j", 0.5, 0, 0.3821], ["Mg", "8l", 0, 0.3104, 0.3219], ["Pd", "4h", 0, 0.1897, 0.5], ["Pd", "4i", 0, 0, 0.2206]], "relaxed_in": "r²SCAN", "starting_structure": "a calculated one from the Alexandria database"}, "values": {"mean_charges_e": {"Ba": 1.12, "Mg": 1.3, "Pd": -2.14}, "charges_of_unlike_sites_e": {"Ba1": 1.22, "Ba2": 1.08, "Pd1": -1.6, "Pd2": -2.68}, "mean_basin_volumes_Å3": {"Ba": 27.2, "Mg": 9.7, "Pd": 39.7}}, "ground_state": {"method": "r²SCAN", "program": "our DFT code", "energy_above_hull_meV_per_atom": 44, "magnetic_order": "none"}, "run_times": {"this_property": ["Our DFT code, r²SCAN single point with Bader charges (11 atoms, 384 k-points): 14 s on 16 vCPUs (Intel Xeon)."]}}